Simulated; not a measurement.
{"property": "adsorption energy", "adsorbate": "SiH3(OH)", "adsorbate_name": "silanol", "adsorbate_formula": "H4OSi", "surface": "α-cristobalite SiO₂(101) with 4.9 single silanols per nm²", "series": ["Adsorption of SiH3(OH) on the metals, nitrides and oxides that meet in selective deposition, changing the surface"], "definition": "The energy of the slab with one adsorbate, less those of the relaxed clean slab and the free adsorbate, so that a negative one means binding. It has no zero-point, thermal or spin–orbit term.", "method": "Plane-wave PAW DFT, with a dipole correction and Gaussian smearing of 0.01 eV, extrapolated to none. r²SCAN+rVV10 relaxed the slabs at a cutoff of 570 eV with the Γ point. rev-vdW-DF2, RPBE-D3, HSE06-D3 and ωB97M-V are self-consistent single points on those structures, at 510 eV (570 for ωB97M-V). D3 is the dftd3 library's, with zero damping for RPBE and Becke–Johnson damping for HSE06. The free adsorbate is in a box, at Γ. The DFT code's cutoffs are the middle of a smooth edge, and its single points have its search for lower electronic states. The slab's runs have no spin, and that with the adsorbate was tested for a magnetic state.", "slab": "The slab was cut from the bulk crystal, with two sheets of tetrahedra. Its lowest layers are held at the bulk's places, and their cut bonds are capped with H. Its top was annealed with the learned potential PET-MAD-S 1.6, and r²SCAN+rVV10 then chose among several forms. Its cell has 64 O, 32 Si and 16 H, and one adsorbate on one side, which is 0.61 per nm².", "search": "The learned potential PET-MAD with D3 proposed poses from 80 starts and 48 further moves. DFT took a few steps in 10 trials, and went on to relax 4. The search was for the whole molecule, and didn't look for its reactions, whose products may lie much lower. Starts were put in contact, so a barrier may lie between the gas and a structure here.", "known_errors": "Against 14 measured energies of small molecules on hydroxylated silica, r²SCAN+rVV10 failed our check. It missed them by 0.51 eV on average (95% of their mean), mostly binding too strongly, and changes between like cases by 0.30 eV (326%). The other methods' errors in the energies were 83% in rev-vdW-DF2, 78% in RPBE-D3, 101% in HSE06-D3 and 93% in ωB97M-V. All but one of those cases set a powder against the best site of a small patch of glass, which has deep hollows and strained Si. They leave out additions across a Si–O bond, by a rule made after the first results. On quartz, the one crystal, r²SCAN+rVV10's error was 5%. None of those adsorbates had Si. In 76 adsorptions of molecules on silicon and, less often, its oxide and nitride, mostly weak ones, the mean differences from our values corrected to CCSD(T) were 8% (0.05 eV) for r²SCAN+rVV10, 10% for rev-vdW-DF2, 12% for ωB97M-V, 15% for RPBE-D3 and 17% for HSE06-D3. In 70 random cases, two searches that were at least as thorough as this one differed by over 0.05 eV in five (by up to 1.2 eV, or about 50%), and in a sixth only one of them found a minimum with the molecule whole. So a lower structure is missed in a few per cent or more. In 25 cases, 1.3 to 2 times the area moved the energy by 0.02 eV on average (1%), and 0.19 at most. In 27 cases on nine crystalline faces, a slab half as thick again moved it by 0.01 eV on average (1%) and 0.08 at most, but on rutile TiO₂(110) the thickness moved it by up to 0.3 eV (12%).", "adsorption_energy_eV": {"r²SCAN+rVV10": -0.73, "rev-vdW-DF2": -0.69, "RPBE-D3": -0.61, "HSE06-D3": -0.76, "ωB97M-V": -0.68}, "agreement": "The 5 functionals agree on the sign. They span 0.15 eV, or 21% of r²SCAN+rVV10's value.", "log10_of_the_desorption_rate_per_s": {"about": "Only an estimate, which takes the binding energy for the barrier. Its prefactor of 1e15 per second is assumed, and could be off by two or three powers of ten. Each 0.1 eV of error in the energy is about another, and r²SCAN+rVV10 mostly binds too strongly, so the true rate is probably higher, and may lie outside the range. A reaction may come first.", "150 °C": {"r²SCAN+rVV10": 6, "range_over_the_functionals": [6, 8]}, "300 °C": {"r²SCAN+rVV10": 9, "range_over_the_functionals": [8, 10]}}, "in_r²SCAN+rVV10": {"geometry": {"about": "A bond here is a distance within 0.4 Å of the sum of two covalent radii, or 0.3 Å with H.", "binding": "No atom of it is within bonding distance of the surface. It donates 1 hydrogen bond and accepts 2 hydrogen bonds.", "hydrogen_bonds_ang": [{"adsorbate O–H···O": 1.76}, {"surface O–H···O": 1.85}, {"surface O–H···O": 1.85}], "height_of_its_lowest_O_over_the_outermost_O_ang": 1.02, "its_most_changed_bonds_free_and_adsorbed_ang": {"O–H": [[0.958, 0.983]], "Si–O": [[1.645, 1.666]], "Si–H": [[1.486, 1.481], [1.486, 1.481], [1.477, 1.477]]}, "largest_move_in_the_slab_but_for_H_ang": {"O": 0.45}, "shortest_distance_to_its_periodic_images_ang": 10.49}, "parts_of_the_energy_eV": {"straining_the_slab": 0.24, "straining_the_adsorbate": 0.02, "joining_the_two_in_those_shapes": -0.99}, "rVV10's_term_within_the_whole_eV": -0.12, "bader_charges_e": {"net_on_the_adsorbate's_atoms": 0.02, "at_its_closest_bonds_before_and_after": {"adsorbate H (which had bonds to 1 O)": [0.6, 0.65], "surface O (which had bonds to 1 H and 1 Si)": [-1.46, -1.45], "surface H (which had bonds to 1 O)": [0.62, 0.64], "adsorbate O (which had bonds to 1 H and 1 Si)": [-1.43, -1.48]}}, "dipole_of_the_free_adsorbate_debye": 1.27, "shift_of_the_vacuum_level_on_adsorption_eV": -0.19, "vibrations": {"about": "Harmonic and unscaled. The slab is fixed. Modes against the surface are rough, and those under 100 cm⁻¹ aren't listed.", "free_per_cm": [3887, 2258, 2208, 2203, 994, 970, 952, 907, 838, 719, 681, 191], "adsorbed_per_cm": [3396, 2259, 2236, 2232, 1131, 980, 959, 949, 847, 786, 722, 698, 209, 155, 102], "change_of_zero_point_energy_on_adsorption_eV": 0.06}, "other_relaxed_structures": [{"binding": "No atom of it is within bonding distance of the surface. It accepts 2 hydrogen bonds.", "energy_from_the_same_zero_eV": -0.53}], "structure": {"about": "In Å, from the slab's nearest atom, with z along the outward normal.", "cell_ang": [[12.857, 0.0, 0.0], [-2.052, 12.692, 0.0], [0.0, 0.0, 29.0]], "adsorbate": ["O -1.74 1.63 1.34", "Si -1.85 1.27 2.96", "H -1.22 1.00 0.80", "H -2.62 2.39 3.55", "H -2.57 -0.01 3.15", "H -0.50 1.18 3.56"], "nearest_atoms_of_the_slab": ["O 0.00 0.00 0.00", "H -0.72 3.04 0.72", "H -3.08 2.63 0.55", "H 0.90 0.19 0.31", "O -0.03 3.67 0.43", "O -3.65 3.17 -0.03", "O -3.00 1.17 -1.62", "Si -0.12 -0.62 -1.52", "O -1.66 -1.01 -1.78", "Si -3.84 2.54 -1.51", "Si -3.13 -0.39 -2.01", "O 0.41 0.48 -2.58"]}}, "orbital_levels_from_the_vacuum_eV": {"about": "A thin slab's edges differ from a thick crystal's, and may be those of either face. An empty level within 1.2 eV of the vacuum is left out.", "r²SCAN+rVV10": {"clean_slab_over_the_whole_zone": {"highest_filled": -8.31, "lowest_empty": -1.59}, "free_adsorbate": {"highest_filled": -7.6}, "with_the_adsorbate_on_the_mesh": {"highest_filled": -8.0, "lowest_empty": -1.45, "shares_of_those_on_the_adsorbate": [0.01, 0.14]}}, "HSE06": {"clean_slab_over_the_whole_zone": {"highest_filled": -9.17, "lowest_empty": -1.4}, "free_adsorbate": {"highest_filled": -8.38}, "with_the_adsorbate_on_the_mesh": {"highest_filled": -8.89, "lowest_empty": -1.27, "shares_of_those_on_the_adsorbate": [0.17, 0.19]}}}, "runs_below": "They are those on the slab with its adsorbate, and any that ran out of memory. The references' had like inputs, and are left out with their warnings. The first steps were stopped after six on purpose, which the DFT code can call a failure.", "run_times": ["search for poses with the learned potential PET-MAD-S 1.6.0 and D3 (118 atoms): 1,792 s on 16 vCPUs (AMD EPYC).", "r²SCAN+rVV10 first steps from several poses in the DFT code, 3 runs (118 atoms): 191 to 399 s each on 8 vCPUs (AMD EPYC).", "r²SCAN+rVV10 relaxation, 4 runs (118 atoms): 66 to 264 s each on 8 vCPUs (AMD EPYC, Intel Xeon).", "r²SCAN+rVV10 forces at displaced structures, for vibrations, in the DFT code (118 atoms): 1,633 s on 8 vCPUs (AMD EPYC).", "r²SCAN+rVV10 single point, 3 runs (118 atoms): 137 to 141 s each on 8 vCPUs (AMD EPYC).", "rev-vdW-DF2 and RPBE single points (118 atoms): 40 s on 8 vCPUs (AMD EPYC).", "HSE06 single point (118 atoms): 13 s on one H200.", "ωB97M-V single point (118 atoms): 16 s on one H200."]}